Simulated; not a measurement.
{"formula": "C16H16N4", "space_group": "P-1", "property": "electric field gradients and quadrupole couplings", "method": {"name": "r²SCAN+rVV10", "program": "dft", "known_error": "In our tests on 74 crystals, 83 quadrupole couplings of various elements lay typically 10% from the measured ones, and within 25% four times in five, though small ones can be far off."}, "notes": ["The gradients are for atoms at rest. Vzz is the tensor's principal value of largest size. A coupling is the size of eQVzz/h, for the isotope's tabulated quadrupole moment Q (Stone, IAEA, INDC(NDS)-0833, 2021). A site's number counts its element's sites in the structure's order.", "Our tests had no ²H, and no ¹⁴N in a molecule. Where water or a CH₃, NH₃ or NH₄ group turns, a measured coupling is an average, and can be far smaller.", "The remaining notes are on the crystal's structure and ground state.", "In a crystal of molecules, the gap in r²SCAN+rVV10 was typically 35 to 45% narrower than by G₀W₀ in our tests."], "caution": "Some of these results are doubtful; see the notes after them.", "structure": {"cell": {"a": 6.304, "b": 8.922, "c": 11.597, "alpha": 93.12, "beta": 89.19, "gamma": 93.72}, "sites": [["C", "2i", 0.0006, 0.1961, 0.1896], ["C", "2i", 0.0106, 0.6853, 0.6031], ["C", "2i", 0.0704, 0.2292, 0.4974], ["C", "2i", 0.0872, 0.5212, 0.1993], ["C", "2i", 0.0974, 0.5463, 0.86], ["C", "2i", 0.1304, 0.9288, 0.7624], ["C", "2i", 0.1362, 0.2778, 0.2915], ["C", "2i", 0.1413, 0.1269, 0.1028], ["C", "2i", 0.1438, 0.6996, 0.87], ["C", "2i", 0.1442, 0.6671, 0.2228], ["C", "2i", 0.2405, 0.4528, 0.9078], ["C", "2i", 0.2465, 0.4199, 0.2424], ["C", "2i", 0.2969, 0.1709, 0.3353], ["C", "2i", 0.3019, 0.2021, 0.466], ["C", "2i", 0.3465, 0.6874, 0.2897], ["C", "2i", 0.3822, 0.5265, 0.3259], ["H", "2i", 0.0011, 0.4362, 0.416], ["H", "2i", 0.0209, 0.8789, 0.4976], ["H", "2i", 0.0537, 0.2898, 0.5811], ["H", "2i", 0.0561, 0.7597, 0.1964], ["H", "2i", 0.1783, 0.7156, 0.6208], ["H", "2i", 0.2411, 0.0532, 0.3166], ["H", "2i", 0.3239, 0.8802, 0.9409], ["H", "2i", 0.3615, 0.11, 0.5116], ["H", "2i", 0.3453, 0.3829, 0.1687], ["H", "2i", 0.3248, 0.5152, 0.4147], ["H", "2i", 0.3338, 0.7666, 0.3646], ["H", "2i", 0.4045, 0.3028, 0.4882], ["H", "2i", 0.4071, 0.708, 0.9743], ["H", "2i", 0.4512, 0.187, 0.2923], ["H", "2i", 0.4782, 0.733, 0.2371], ["H", "2i", 0.4504, 0.4986, 0.6764], ["N", "2i", 0.2297, 0.0261, 0.7219], ["N", "2i", 0.2507, 0.0691, 0.0362], ["N", "2i", 0.3105, 0.767, 0.9261], ["N", "2i", 0.3612, 0.3762, 0.945]], "relaxed_in": "r²SCAN+rVV10", "starting_structure": "a measured one from the Crystallography Open Database"}, "values": {"sites": {"C1": {"Vzz_1e21_V_per_m2": -1.93, "asymmetry": 0.65}, "C2": {"Vzz_1e21_V_per_m2": 0.99, "asymmetry": 0.55}, "C3": {"Vzz_1e21_V_per_m2": 0.89, "asymmetry": 0.71}, "C4": {"Vzz_1e21_V_per_m2": 2.03, "asymmetry": 0.95}, "C5": {"Vzz_1e21_V_per_m2": 1.63, "asymmetry": 0.25}, "C6": {"Vzz_1e21_V_per_m2": -3.06, "asymmetry": 0.05}, "C7": {"Vzz_1e21_V_per_m2": 2.22, "asymmetry": 0.24}, "C8": {"Vzz_1e21_V_per_m2": -3.17, "asymmetry": 0.05}, "C9": {"Vzz_1e21_V_per_m2": -2.05, "asymmetry": 0.71}, "C10": {"Vzz_1e21_V_per_m2": 2.21, "asymmetry": 0.42}, "C11": {"Vzz_1e21_V_per_m2": -3.65, "asymmetry": 0.02}, "C12": {"Vzz_1e21_V_per_m2": -0.76, "asymmetry": 0.44}, "C13": {"Vzz_1e21_V_per_m2": 0.91, "asymmetry": 0.4}, "C14": {"Vzz_1e21_V_per_m2": 0.75, "asymmetry": 0.84}, "C15": {"Vzz_1e21_V_per_m2": 1.06, "asymmetry": 0.7}, "C16": {"Vzz_1e21_V_per_m2": 0.89, "asymmetry": 0.54}, "H1": {"Vzz_1e21_V_per_m2": 2.75, "asymmetry": 0.03, "isotope": "2H", "quadrupole_coupling_size_MHz": 0.19, "highest_NQR_line_MHz": 0.144}, "H2": {"Vzz_1e21_V_per_m2": 2.75, "asymmetry": 0.02, "isotope": "2H", "quadrupole_coupling_size_MHz": 0.19, "highest_NQR_line_MHz": 0.144}, "H3": {"Vzz_1e21_V_per_m2": 2.75, "asymmetry": 0.01, "isotope": "2H", "quadrupole_coupling_size_MHz": 0.19, "highest_NQR_line_MHz": 0.143}, "H4": {"Vzz_1e21_V_per_m2": 2.9, "asymmetry": 0.06, "isotope": "2H", "quadrupole_coupling_size_MHz": 0.2, "highest_NQR_line_MHz": 0.153}, "H5": {"Vzz_1e21_V_per_m2": 2.75, "asymmetry": 0.04, "isotope": "2H", "quadrupole_coupling_size_MHz": 0.19, "highest_NQR_line_MHz": 0.145}, "H6": {"Vzz_1e21_V_per_m2": 2.69, "asymmetry": 0.05, "isotope": "2H", "quadrupole_coupling_size_MHz": 0.186, "highest_NQR_line_MHz": 0.142}, "H7": {"Vzz_1e21_V_per_m2": 3.36, "asymmetry": 0.19, "isotope": "2H", "quadrupole_coupling_size_MHz": 0.232, "highest_NQR_line_MHz": 0.185}, "H8": {"Vzz_1e21_V_per_m2": 2.79, "asymmetry": 0.01, "isotope": "2H", "quadrupole_coupling_size_MHz": 0.193, "highest_NQR_line_MHz": 0.145}, "H9": {"Vzz_1e21_V_per_m2": 2.59, "asymmetry": 0.03, "isotope": "2H", "quadrupole_coupling_size_MHz": 0.179, "highest_NQR_line_MHz": 0.136}, "H10": {"Vzz_1e21_V_per_m2": 2.76, "asymmetry": 0.03, "isotope": "2H", "quadrupole_coupling_size_MHz": 0.191, "highest_NQR_line_MHz": 0.144}, "H11": {"Vzz_1e21_V_per_m2": 2.76, "asymmetry": 0.03, "isotope": "2H", "quadrupole_coupling_size_MHz": 0.191, "highest_NQR_line_MHz": 0.145}, "H12": {"Vzz_1e21_V_per_m2": 2.77, "asymmetry": 0.01, "isotope": "2H", "quadrupole_coupling_size_MHz": 0.192, "highest_NQR_line_MHz": 0.144}, "H13": {"Vzz_1e21_V_per_m2": 3.04, "asymmetry": 0.18, "isotope": "2H", "quadrupole_coupling_size_MHz": 0.21, "highest_NQR_line_MHz": 0.167}, "H14": {"Vzz_1e21_V_per_m2": 2.78, "asymmetry": 0.02, "isotope": "2H", "quadrupole_coupling_size_MHz": 0.192, "highest_NQR_line_MHz": 0.145}, "H15": {"Vzz_1e21_V_per_m2": 2.7, "asymmetry": 0.04, "isotope": "2H", "quadrupole_coupling_size_MHz": 0.187, "highest_NQR_line_MHz": 0.142}, "H16": {"Vzz_1e21_V_per_m2": 2.78, "asymmetry": 0.01, "isotope": "2H", "quadrupole_coupling_size_MHz": 0.192, "highest_NQR_line_MHz": 0.145}, "N1": {"Vzz_1e21_V_per_m2": -8.67, "asymmetry": 0.03, "Vzz_axis": "towards a neighbouring C", "isotope": "14N", "quadrupole_coupling_size_MHz": 4.29, "highest_NQR_line_MHz": 3.24}, "N2": {"Vzz_1e21_V_per_m2": -7.91, "asymmetry": 0.01, "Vzz_axis": "towards a neighbouring C", "isotope": "14N", "quadrupole_coupling_size_MHz": 3.91, "highest_NQR_line_MHz": 2.94}, "N3": {"Vzz_1e21_V_per_m2": -6.64, "asymmetry": 0.46, "Vzz_axis": "at 86° to the line to its nearest atom, an H", "isotope": "14N", "quadrupole_coupling_size_MHz": 3.28, "highest_NQR_line_MHz": 2.84}, "N4": {"Vzz_1e21_V_per_m2": -7.23, "asymmetry": 0.35, "Vzz_axis": "towards a neighbouring C", "isotope": "14N", "quadrupole_coupling_size_MHz": 3.58, "highest_NQR_line_MHz": 3.0}}}, "ground_state": {"method": "r²SCAN+rVV10", "program": "dft", "energy_above_hull_meV_per_atom": 236, "magnetic_order": "none"}, "notes_on_the_results": {"notes": ["By Löwdin's projections, N1's p orbital along the axis of Vzz holds 1.49 electrons, and the two across it 1.08 each on average; N2's p orbital along the axis of Vzz holds 1.48 electrons, and the two across it 1.10 each on average; N4's p orbital along the axis of Vzz holds 1.48 electrons, and the two across it 1.14 each on average. These counts move charge from anions to cations, so they compare only between sites with like neighbours, and to about 0.03 electron. In our tests such counts followed large changes of a gradient, but not always those of about 10%.", "Where the asymmetry is near 1, Vzz's sign and axis say little."]}, "run_times": {"this_property": ["r²SCAN+rVV10 single point with electric field gradients (72 atoms, 72 k-points): 42 s on 16 vCPUs (Intel Xeon).", "r²SCAN+rVV10 single point (72 atoms, 72 k-points): 75 s on 16 vCPUs (Intel Xeon).", "Together these used 31 vCPU-minutes."]}}